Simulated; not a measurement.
{"formula": "In2SiTe6", "space_group": "C2/c", "property": "large polarons", "method": {"name": "r²SCAN+rVV10, by Fröhlich's model and Feynman's solution of it, from the band masses, the Born charges and the vibrations at Γ, with the response to a field in r²SCAN", "program": "dft", "known_error": "In our tests on six simple semiconductors and halides, the electrons' coupling lay within 20% of the value that follows from measurements in five (listed by Devreese, arXiv:cond-mat/0004497) and was half of it in CuCl (whose measured phonon we took from memory), and holes, edges of d or f bands and compounds of Pb, Bi or Po weren't tested."}, "notes": ["Spin–orbit coupling is left out. Where an edge is made of the levels of In or Te, other than s levels, it can change that carrier's mass severalfold, and the other values change with the mass.", "Masses are in electron masses, at the polar phonons' energy from each band edge, and α is the Fröhlich coupling. The model leaves out short-range forces, which can trap a carrier whatever its α.", "Here k is in the reciprocal vectors of the cell that is given.", "The remaining notes are on the crystal's structure and ground state.", "Without spin–orbit coupling, a narrow gap in r²SCAN+rVV10 of a compound of Sb, Te, Hg or Tl can be too wide as well as too narrow."], "caution": "Some of these results are doubtful; see the notes after them.", "values": {"electron_frohlich_coupling": null, "electron_polaron_binding_meV": null, "electron_polaron_mass_m_e": null, "hole_frohlich_coupling": null, "hole_polaron_binding_meV": null, "hole_polaron_mass_m_e": null, "mean_longitudinal_polar_phonon_meV": null}, "structure": {"cell": {"a": 14.443, "b": 13.698, "c": 7.858, "beta": 119.9}, "sites": [["In", "8f", 0.2024, 0.1084, 0.4513], ["Si", "4e", 0, 0.356, 0.25], ["Te", "8f", 0.0827, 0.0578, 0.6365], ["Te", "8f", 0.1176, 0.4469, 0.5633], ["Te", "8f", 0.1325, 0.2655, 0.1828]], "relaxed_in": "r²SCAN+rVV10", "starting_structure": "a calculated one from the Alexandria database"}, "ground_state": {"method": "r²SCAN+rVV10", "program": "dft", "energy_above_hull_meV_per_atom": 121, "magnetic_order": "none"}, "notes_on_the_results": {"notes": ["A polar vibration is so soft that the coupling depends on small errors in the forces. The lowest polar one lies at 17 cm⁻¹, and its kinetic energy is 64% Te and 36% In. Adding (2.5 meV)² to the square of each vibration's energy changes the coupling by more than our limit of 8%.", "ε∞ is 10.40 and ε₀ is 30.0, and 1/ε∞ − 1/ε₀, as a mean over directions, is 0.0626. The longitudinal polar modes that screen most lie between 4 and 21 meV. One mean stands for them only roughly. Of all this, only ε∞ counts as a value.", "Electrons, at a point near k = (0.59, 0, −0.24): the conductivity mass is 0.62, and α uses ⟨√m⟩² = 0.81. Summed over the polar modes, α is 2.63, and with a mean phonon of 8 meV the length √(ħ/2mω) is 24.3 Å. The polaron is bound by 21.9 meV, and its mass is 1.2. With the band's anisotropy, the coupling is taken to add to the polaron's mass as α = 3.19 would in a round band. By direction and band, the masses run from about 0.27 to 2.6 or more, so one mass stands for them only roughly. Another valley at a point near k = (0.55, 0.15, −0.41), 0.08 eV further from the gap, is left out. None of these numbers for the electrons counts as a value, since they rest on that soft vibration.", "Holes, at a point near k = (0.81, 0, 0.1): the conductivity mass is 1.2, and α uses ⟨√m⟩² = 1.4. Summed over the polar modes, α is 3.28, and with a mean phonon of 8 meV the length √(ħ/2mω) is 18.5 Å. The polaron is bound by 26.9 meV, and its mass is 3.0. With the band's anisotropy, the coupling is taken to add to the polaron's mass as α = 4.00 would in a round band. By direction and band, the masses run from about 0.55 to 3.3 or more, so one mass stands for them only roughly. None of these numbers for the holes counts as a value, since they rest on that soft vibration.", "The lowest vibration at Γ, at 17 cm⁻¹, is too near zero to tell whether the crystal would distort.", "With so narrow a calculated gap, ε∞ and a light band's mass can be far off, and the polarons' values with them."]}, "run_times": {"this_property": ["r²SCAN+rVV10 finite-difference Γ-point phonons with their ground state, 2 runs (18 atoms): 8.7 min (36 k-points) and 18 min (144 k-points) on 16 vCPUs.", "r²SCAN DFPT permittivity and Born charges with their ground state (18 atoms, 36 k-points, further k-points of its own for the field's response): 15 min on 4 vCPUs (Intel Xeon Platinum 8259CL).", "r²SCAN+rVV10 single point with band energies, 8 runs (18 atoms, 36 k-points): from 6 s (bands at 1 k-point) to 63 s (bands at 197 k-points) on 16 vCPUs, summing to 2.6 min.", "Together these used 8.8 vCPU-hours."]}}